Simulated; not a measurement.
{"formula": "La3Zn22", "space_group": "I4_1/amd", "property": "relaxed structure and formation energy", "method": {"name": "r²SCAN", "program": "dft", "known_error": "On alloys and other crystals with few anions or none in our tests, it missed measured formation enthalpies by 0.05 eV per atom and volumes by 1.5% on average. Its competing phases and elements may have used any of our builds. Put on one zero, their energies agreed within 0.13 meV per atom in nine of ten, but about one magnetic run in fifty ended in another state."}, "notes": ["A learned potential took the relaxation's first steps, and DFT finished it. No distortion of lower symmetry was looked for, except any that an order of spins or orbitals brings, so the crystal may be unstable against one.", "The hull is built from a list of measured and predicted phases of these elements, in the same method. Most of those were relaxed by a learned potential and then loosely by DFT, which in a few left the potential's cell as it was.", "The states at the Fermi level are averaged over about 0.1 eV.", "A label such as La1 counts that element's sites, in the structure's order.", "The formation energy is relative to double hcp La and hcp Zn.", "Our list of phases has no other structure of this formula, so none was compared."], "values": {"formation_energy_eV_per_atom": -0.314, "energy_above_hull_meV_per_atom": 0, "cohesive_energy_eV_per_atom": 2.08, "band_gap_eV": 0.0, "states_at_fermi_level_per_eV_per_atom": 0.29, "unenhanced_sommerfeld_coefficient_mJ_per_K2_per_mol_of_atoms": 0.69, "density_g_per_cm3": 7.39, "volume_Å3_per_atom": 16.68, "magnetic_order": "none", "dimensions_of_bonding": 3, "is_polar": false, "nearest_neighbours_Å": {"Zn–Zn": 2.55, "La–Zn": 3.12}, "neighbours": {"La1": "20 Zn at 3.15 to 3.46 Å", "La2": "18 Zn at 3.12 to 3.60 Å", "Zn1": "10 Zn (4 at 2.60, 2 at 2.61 and 4 at 2.62 Å) and 2 La at 3.46 Å [icosahedron]", "Zn2 and Zn5": "9 Zn at 2.55 to 2.87 Å and 3 La at 3.24 to 3.60 Å", "Zn3 and Zn4": "10 Zn at 2.59 to 2.83 Å and 2 La at 3.12 to 3.24 Å"}, "lowest_mixture_of_other_formulas": [{"formula": "La2Zn17", "space_group": "R-3m", "share_of_atoms": 0.76, "formation_energy_eV_per_atom": -0.298, "structure_is_from": "the Materials Project"}, {"formula": "LaZn5", "space_group": "P6/mmm", "share_of_atoms": 0.24, "formation_energy_eV_per_atom": -0.347, "structure_is_from": "the Materials Project"}], "energy_above_that_mixture_meV_per_atom": -4}, "measured": ["Measured: formation enthalpy -647.4 kJ/mol (powder, 298 K, solution calorimetry in liquid tin)."], "structure": {"origin_choice": 2, "cell": {"a": 8.87, "c": 21.203}, "sites": [["La", "4a", 0, 0.75, 0.125], ["La", "8e", 0, 0.25, 0.2532], ["Zn", "8c", 0, 0, 0], ["Zn", "16h", 0, 0.0217, 0.3773], ["Zn", "16h", 0, 0.1009, 0.7353], ["Zn", "16h", 0, 0.1039, 0.1154], ["Zn", "32i", 0.2336, 0.0059, 0.1886]], "relaxed_in": "r²SCAN", "before_relaxation": {"source": "a calculated one from the Materials Project", "space_group": "I4_1/amd", "origin_choice": 2, "cell": {"a": 8.87, "c": 21.232}, "sites": [["La", "4a", 0, 0.75, 0.125], ["La", "8e", 0, 0.25, 0.2535], ["Zn", "8c", 0, 0, 0], ["Zn", "16h", 0, 0.0222, 0.3771], ["Zn", "16h", 0, 0.1007, 0.7355], ["Zn", "16h", 0, 0.1042, 0.1156], ["Zn", "32i", 0.2335, 0.0061, 0.1885]]}}, "notes_on_the_results": {"notes": ["The relaxed crystal is itself among the listed phases, one from the Materials Project, and the Materials Project or the COD lists a sample in its space group.", "No lower state came from starting with parallel spins."]}, "run_times": {"relaxation_and_ground_state": ["The learned potential PET-MAD, first guess at the structure, which DFT may not use (50 atoms): 11 s on 4 vCPUs (AMD EPYC).", "r²SCAN single point, 5 runs (50 atoms): from 13 s (36 k-points, light settings) to 22 s (36 k-points, spin-polarised, light settings) on 16 vCPUs (AMD EPYC), summing to 94 s.", "r²SCAN relaxation (50 atoms, 75 k-points, 4 steps): 26 s on 16 vCPUs (AMD EPYC).", "r²SCAN single point with band energies (50 atoms, 75 k-points, bands at 34 k-points): 35 s on 16 vCPUs (AMD EPYC).", "Together these used 42 vCPU-minutes."]}}